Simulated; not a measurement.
{"formula": "La2CuInSe5", "space_group": "Pnma", "property": "relaxed structure and formation energy", "method": {"name": "r²SCAN", "program": "dft", "known_error": "On compounds other than oxides and halides in our tests, it missed measured formation enthalpies by 0.06 eV per atom and volumes by 1.6% on average. Its competing phases and elements may have used any of our builds. Put on one zero, their energies agreed within 0.13 meV per atom in nine of ten, but about one magnetic run in fifty ended in another state."}, "notes": ["A learned potential took the relaxation's first steps, and DFT finished it. No distortion of lower symmetry was looked for, except any that an order of spins or orbitals brings, so the crystal may be unstable against one.", "The hull is built from a list of measured and predicted phases of these elements, in the same method. Most of those were relaxed by a learned potential and then loosely by DFT, which in a few left the potential's cell as it was.", "In our tests the cohesive energies of 22 transition metals missed by 0.4 eV per atom on average, and a compound carries its elements' errors in proportion.", "A label such as La1 counts that element's sites, in the structure's order.", "Our list of phases has no other structure of this formula, so none was compared.", "r²SCAN puts Cu's and Ag's filled d levels too high, so such a compound's gap is typically 0.6 to 1.1 eV too narrow, and can close."], "structure": {"cell": {"a": 12.188, "b": 4.121, "c": 17.594}, "sites": [["La", "4c", 0.0204, 0.25, 0.178], ["La", "4c", 0.3629, 0.25, 0.0933], ["Cu", "4c", 0.4244, 0.25, 0.498], ["In", "4c", 0.3083, 0.25, 0.8616], ["Se", "4c", 0.0148, 0.25, 0.6944], ["Se", "4c", 0.1022, 0.25, 0.9249], ["Se", "4c", 0.1098, 0.25, 0.4625], ["Se", "4c", 0.2585, 0.25, 0.2723], ["Se", "4c", 0.319, 0.25, 0.6133]], "relaxed_in": "r²SCAN", "before_relaxation": {"source": "a measured one from the Crystallography Open Database", "space_group": "Pnma", "cell": {"a": 12.051, "b": 4.122, "c": 17.58}, "sites": [["La", "4c", 0.0201, 0.25, 0.179], ["La", "4c", 0.3632, 0.25, 0.0925], ["Cu", "4c", 0.416, 0.25, 0.497], ["In", "4c", 0.3063, 0.25, 0.8599], ["Se", "4c", 0.0141, 0.25, 0.6936], ["Se", "4c", 0.1025, 0.25, 0.9233], ["Se", "4c", 0.1114, 0.25, 0.4621], ["Se", "4c", 0.259, 0.25, 0.2708], ["Se", "4c", 0.3183, 0.25, 0.6154]]}}, "values": {"formation_energy_eV_per_atom": -1.553, "energy_above_hull_meV_per_atom": 0, "cohesive_energy_eV_per_atom": 4.53, "band_gap_eV": 0.79, "gap_is_direct": true, "least_direct_gap_eV": 0.79, "density_g_per_cm3": 6.4, "volume_Å3_per_atom": 24.54, "magnetic_order": "none", "dimensions_of_bonding": 3, "is_polar": false, "nearest_neighbours_Å": {"Cu–Se": 2.4, "In–Se": 2.7, "La–Se": 3.05}, "neighbours": {"La1": "8 Se at 3.06 to 3.34 Å and 1 Cu at 3.31 Å", "La2": "8 Se at 3.05 to 3.40 Å", "Cu": "4 Se (1 at 2.40, 2 at 2.45 and 1 at 2.56 Å), 2 Cu at 2.76 Å and 1 La at 3.31 Å [CuSe₄, with angles of 90, 112, 113 and 114°]", "In": "6 Se at 2.70 to 2.90 Å [InSe₆ octahedron, angles 84 to 99°]", "Se1": "1 In at 2.70 Å and 4 La (2 at 3.08 and 2 at 3.10 Å)", "Se2": "3 Cu (2 at 2.45 and 1 at 2.56 Å), 1 In at 2.75 Å and 2 La at 3.12 Å", "Se3 and Se4": "2 In at 2.72 to 2.90 Å and 3 La at 3.11 to 3.40 Å", "Se5": "1 Cu at 2.40 Å and 4 La (2 at 3.05 and 2 at 3.06 Å)"}, "lowest_mixture_of_other_formulas": [{"formula": "La2Se3", "space_group": "Pnma", "share_of_atoms": 0.556, "formation_energy_eV_per_atom": -2.348, "structure_is_by_analogy": true}, {"formula": "CuInSe2", "space_group": "I-42d", "share_of_atoms": 0.444, "formation_energy_eV_per_atom": -0.559, "structure_is_from": "the Materials Project"}], "energy_above_that_mixture_meV_per_atom": 0}, "measured": ["Measured at 295 K: a = 12.051 Å, b = 4.122 Å and c = 17.580 Å (Gulay et al., Acta Crystallographica E, 2007; COD 2215469). The relaxed volume is 1.2% larger. In the measured cell, the relaxed fractional coordinates put every atom within 0.11 Å of its measured place. One Cu atom's 2 nearest Cu in the measured crystal lie at a mean of 2.89 Å, and in the relaxed one the same atoms lie at a mean of 2.77 Å. Either the calculation or the measurement may be at fault, since published coordinates are often much less sure than the cell.", "Measured: volume 24.26 Å³/atom (295 K, diffraction)."], "notes_on_the_results": {"notes": ["Through its 8 Se, La1 shares faces with 4 La, edges with 3 Cu and 4 In, and corners with 6 La and 2 Cu. Through its 8 Se, La2 shares faces with 4 La, edges with 2 La and 3 In, and corners with 4 La, 2 Cu and 4 In. Through its 4 Se, Cu shares edges with 3 La and 2 Cu, and corners with 4 La, 2 Cu (Cu–Se–Cu 114°) and 3 In. Through its 6 Se, In shares edges with 7 La and 2 In, and corners with 4 La and 3 Cu.", "The formation energy is relative to double hcp La, fcc Cu, tetragonal In and trigonal Se.", "The relaxed crystal is itself among the listed phases, one from the Materials Project, and the Materials Project or the COD lists a sample in its space group.", "No moments survive from a start with parallel spins.", "The band gap is direct, at Γ."]}, "run_times": {"relaxation_and_ground_state": ["The learned potential PET-MAD, first guess at the structure, which DFT may not use (36 atoms): 9 s on 4 vCPUs (Intel Xeon).", "r²SCAN single point, 3 runs (36 atoms): from 29 s (12 k-points, spin-polarised) to 45 s (64 k-points) on 16 vCPUs (AMD EPYC), summing to 1.8 min.", "r²SCAN relaxation (36 atoms, 24 k-points, 6 steps): 66 s on 16 vCPUs (AMD EPYC).", "r²SCAN single point with band energies, 4 runs (36 atoms, 24 k-points): from 24 s (bands at 8 k-points) to 79 s (bands at 76 k-points) on 16 vCPUs (AMD EPYC), summing to 2.7 min.", "Together these used 89 vCPU-minutes."]}}